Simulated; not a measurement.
{"material": "amorphous Hf₀.₈Mg₀.₂O₁.₁N₀.₄₇ on Si", "family": "amorphous insulators on silicon, germanium and other cubic channels", "design": {"channel": "Si", "host": "Hf", "guest": "Mg", "share": 0.2, "nitrogen": 0.3}, "what": "one periodic stack of amorphous Hf₀.₈Mg₀.₂O₁.₁N₀.₄₇ and Si(001), with two interfaces", "formula": "Hf37Mg9N26O60Si88", "method": "A stack is periodic, with two abrupt interfaces on Si(001), and has no native oxide, interlayer, hydrogen or fixed charge. The insulator has just enough extra anions to take the electrons of the faces' cut bonds. The insulator was melted and quenched between the faces by the learned potential PET-MAD, with every mass set to 25 u, under restraints that keep the channel whole, its back bonds free of anions, the anions apart and the film unpolarised. Then r²SCAN relaxed it for up to about eight steps at one k-point, with the channel's inner planes held, and lined up the two sides by the potentials at their atoms. The insulator's edges are medians over 6 cells of the glass alone, which PET-MAD quenched and r²SCAN relaxed. They are from PBE0 with 1/ε∞ of exact exchange, in one snapshot of PET-MAD's zero-point and 300 K vibrations. The channel's edges are HSE06's at r²SCAN's lattice, with the valence edge raised as spin–orbit coupling raises r²SCAN's. The code is our DFT code, but for the channel's lattice and spin–orbit shift and the glass's ε∞, which are VASP's.", "check_against_measurements": {"summary": "This method failed its check, against internal photoemission from one group on 12 channels and photoemission from seven groups on silicon. Between channels, a change in the insulator's conduction edge over the channel's valence edge was 0.68 eV off (root mean square), where 0.5 was allowed and predicting no change gives 0.70. A change of insulator was 0.69 eV off for electrons, against 0.64, and 0.87 for holes, against 0.92. Without silica, both were about twice as far off as predicting no change. Against internal photoemission, the conduction edges of insulators other than silica lay 0.5 eV too low on silicon, on average, and 0.5 eV too high on germanium. Barriers for holes were 0.7 eV too high on average, and Al₂O₃'s and HfO₂'s on silicon 0.9 to 2.3 eV too high. Nine of the alloy channels weren't compared, SiGe among them. The channel's gap, which the barrier for electrons subtracts, is unchecked, as are the density, the permittivity and the bonds.", "properties": {}}, "caveats": ["The potential feels no long-range field, and it sets where the ions near the interface end up, and so the interface's dipole. Melting eight pairs again in r²SCAN moved their mean barriers by up to 0.7 eV, and the standard errors leave that out.", "A stack has a gap if r²SCAN gives it over 0.3 eV at its one k-point. The others are averaged in, and the mean is unsound if they are the majority.", "By our own rule, a cell is partly crystallised if its cations' strongest Bragg peak is over half a perfect crystal's. Glassy ones have 0.15 to 0.4 of it, and some lie between.", "The hybrid's gaps of these glasses can miss those of real films by about 2 eV either way. Silica's is 9.9 eV against a measured 8.9 (Afanas'ev and Stesmans, 2000)."], "against_photoemission": "This very pair wasn't compared. In the check's HfO₂ on Si, the insulator's conduction edge over the channel's valence edge is 0.65 eV below the median of 3 series of measurements (whose values span 0.1 eV), and the barrier for holes is 1.12 eV above the median of 6 series of measurements (whose values span 0.6 eV). In the check's Hf₀.₉Si₀.₁O₂ on Si, the insulator's conduction edge over the channel's valence edge is 0.25 eV below one group's measured value, and the barrier for holes is 0.63 eV above one group's measured value. Nitrogen moves the valence edge, and this design may miss by another amount.", "this_stack": {"electron_barrier_ev": 1.529, "hole_barrier_ev": 1.844, "r2scan_gap_at_one_k_point_ev": 0.024}, "mean_of_all_stacks": {"electron_barrier_ev": 1.216, "hole_barrier_ev": 2.153, "percent_with_a_gap": 80.0}, "partly_crystallised": false, "strongest_bragg_peak_of_the_cations": 0.316, "mean_atom_of_the_channel_faces": {"bonds_to_insulator_anions": 1.875, "bonds_to_insulator_cations": 0.188, "bonds_along_the_face": 0.125, "share_with_under_four_bonds": 0.0}, "largest_force_left_ev_angstrom": 0.057, "quench_ps": 14.1, "structure_from_learned_potential": {"lattice_angstrom": [[10.88, 0.0, 0.0], [0.0, 10.88, 0.0], [0.0, 0.0, 29.916]], "sites_fractional": [["Si", 0.9576, 0.9919, 0.4569], ["Si", 0.2546, 0.2749, 0.4674], ["Si", 0.9771, 0.4611, 0.456], ["Si", 0.2685, 0.7639, 0.4531], ["Si", 0.4767, 0.9887, 0.455], ["Si", 0.7508, 0.2606, 0.4484], ["Si", 0.4684, 0.4815, 0.4578], ["Si", 0.7732, 0.7678, 0.4562], ["Si", 0.1233, 0.3649, 0.4111], ["Si", 0.3638, 0.1352, 0.415], ["Si", 0.1161, 0.8811, 0.4149], ["Si", 0.3716, 0.6218, 0.4082], ["Si", 0.6118, 0.3807, 0.4102], ["Si", 0.8633, 0.1213, 0.4048], ["Si", 0.6237, 0.8735, 0.4122], ["Si", 0.8766, 0.6192, 0.4126], ["Si", 0.9993, 0.2459, 0.3635], ["Si", 0.2459, 0.0023, 0.367], ["Si", 0.0005, 0.749, 0.3664], ["Si", 0.2443, 0.4955, 0.3644], ["Si", 0.494, 0.2475, 0.3654], ["Si", 0.7418, 0.9935, 0.3624], ["Si", 0.5007, 0.7484, 0.3645], ["Si", 0.7472, 0.5015, 0.3652], ["Si", 0.125, 0.125, 0.3182], ["Si", 0.375, 0.375, 0.3182], ["Si", 0.125, 0.625, 0.3182], ["Si", 0.375, 0.875, 0.3182], ["Si", 0.625, 0.125, 0.3182], ["Si", 0.875, 0.375, 0.3182], ["Si", 0.625, 0.625, 0.3182], ["Si", 0.875, 0.875, 0.3182], ["Si", 0.0, 0.0, 0.2727], ["Si", 0.25, 0.25, 0.2727], ["Si", 0.0, 0.5, 0.2727], ["Si", 0.25, 0.75, 0.2727], ["Si", 0.5, 0.0, 0.2727], ["Si", 0.75, 0.25, 0.2727], ["Si", 0.5, 0.5, 0.2727], ["Si", 0.75, 0.75, 0.2727], ["Si", 0.125, 0.375, 0.2273], ["Si", 0.375, 0.125, 0.2273], ["Si", 0.125, 0.875, 0.2273], ["Si", 0.375, 0.625, 0.2273], ["Si", 0.625, 0.375, 0.2273], ["Si", 0.875, 0.125, 0.2273], ["Si", 0.625, 0.875, 0.2273], ["Si", 0.875, 0.625, 0.2273], ["Si", 0.0, 0.25, 0.1818], ["Si", 0.25, 0.0, 0.1818], ["Si", 0.0, 0.75, 0.1818], ["Si", 0.25, 0.5, 0.1818], ["Si", 0.5, 0.25, 0.1818], ["Si", 0.75, 0.0, 0.1818], ["Si", 0.5, 0.75, 0.1818], ["Si", 0.75, 0.5, 0.1818], ["Si", 0.125, 0.125, 0.1364], ["Si", 0.375, 0.375, 0.1364], ["Si", 0.125, 0.625, 0.1364], ["Si", 0.375, 0.875, 0.1364], ["Si", 0.625, 0.125, 0.1364], ["Si", 0.875, 0.375, 0.1364], ["Si", 0.625, 0.625, 0.1364], ["Si", 0.875, 0.875, 0.1364], ["Si", 0.9993, 0.0022, 0.0899], ["Si", 0.2523, 0.2529, 0.0871], ["Si", 0.9991, 0.4994, 0.0904], ["Si", 0.2613, 0.7399, 0.0922], ["Si", 0.499, 0.0033, 0.0919], ["Si", 0.7613, 0.2441, 0.0904], ["Si", 0.5037, 0.4975, 0.0883], ["Si", 0.7514, 0.7484, 0.0887], ["Si", 0.1285, 0.3874, 0.0424], ["Si", 0.388, 0.1292, 0.0422], ["Si", 0.133, 0.8693, 0.0529], ["Si", 0.3869, 0.628, 0.0409], ["Si", 0.6382, 0.3694, 0.046], ["Si", 0.8898, 0.1322, 0.0387], ["Si", 0.6256, 0.883, 0.0467], ["Si", 0.8758, 0.6199, 0.0423], ["Si", 0.9969, 0.288, 0.9891], ["Si", 0.2661, 0.9793, 0.0065], ["Si", 0.0362, 0.7274, 0.0056], ["Si", 0.2408, 0.5255, 0.9937], ["Si", 0.5719, 0.2039, 0.001], ["Si", 0.7175, 0.038, 0.0036], ["Si", 0.4847, 0.7917, 0.9964], ["Si", 0.7642, 0.4783, 0.9942], ["O", 0.4782, 0.2374, 0.7839], ["Hf", 0.4041, 0.7421, 0.6259], ["Hf", 0.631, 0.1817, 0.657], ["O", 0.2603, 0.7128, 0.5036], ["Hf", 0.1734, 0.3443, 0.5786], ["Hf", 0.7472, 0.5656, 0.813], ["O", 0.2125, 0.9443, 0.5464], ["N", 0.9525, 0.2886, 0.6782], ["O", 0.0707, 0.5613, 0.7109], ["Hf", 0.6774, 0.3644, 0.905], ["Mg", 0.2361, 0.3425, 0.9067], ["O", 0.7122, 0.1995, 0.4977], ["O", 0.4157, 0.9058, 0.8357], ["O", 0.4971, 0.0209, 0.5089], ["N", 0.5534, 0.7736, 0.9461], ["N", 0.538, 0.7926, 0.6709], ["O", 0.8678, 0.4822, 0.8497], ["O", 0.514, 0.5373, 0.5063], ["N", 0.6787, 0.5138, 0.9488], ["Hf", 0.8644, 0.8808, 0.9145], ["Hf", 0.1285, 0.1995, 0.6727], ["O", 0.1671, 0.7159, 0.8145], ["Hf", 0.4146, 0.447, 0.6441], ["Hf", 0.126, 0.8157, 0.5892], ["N", 0.2092, 0.9003, 0.8888], ["O", 0.7425, 0.2081, 0.5932], ["N", 0.7983, 0.7927, 0.6873], ["O", 0.6565, 0.7104, 0.8543], ["Mg", 0.6372, 0.141, 0.7693], ["N", 0.341, 0.604, 0.6728], ["Hf", 0.0283, 0.4019, 0.7485], ["N", 0.069, 0.9711, 0.7983], ["O", 0.6894, 0.3568, 0.6507], ["O", 0.1921, 0.2664, 0.7377], ["Hf", 0.2724, 0.5728, 0.8375], ["O", 0.7853, 0.4805, 0.5662], ["Hf", 0.6567, 0.9066, 0.7128], ["O", 0.603, 0.2364, 0.9481], ["O", 0.4596, 0.2914, 0.6805], ["O", 0.2983, 0.1678, 0.8927], ["Hf", 0.8646, 0.3548, 0.6192], ["O", 0.3304, 0.3998, 0.8508], ["O", 0.5413, 0.0725, 0.7134], ["Mg", 0.346, 0.5923, 0.5416], ["Hf", 0.9225, 0.919, 0.6545], ["O", 0.8201, 0.5462, 0.6688], ["O", 0.1061, 0.4726, 0.801], ["Hf", 0.1164, 0.1517, 0.7951], ["O", 0.5061, 0.017, 0.9007], ["O", 0.3595, 0.386, 0.4735], ["N", 0.9754, 0.9511, 0.5883], ["O", 0.9897, 0.7227, 0.5564], ["O", 0.9667, 0.7618, 0.8764], ["O", 0.5483, 0.562, 0.6118], ["N", 0.063, 0.7786, 0.6589], ["Hf", 0.4935, 0.4005, 0.8175], ["Hf", 0.1534, 0.574, 0.6517], ["O", 0.8738, 0.3763, 0.9775], ["O", 0.0867, 0.21, 0.8561], ["Hf", 0.9106, 0.6587, 0.7213], ["O", 0.7392, 0.7236, 0.5908], ["O", 0.9646, 0.0192, 0.9082], ["O", 0.794, 0.235, 0.8803], ["Hf", 0.6277, 0.1074, 0.5521], ["N", 0.1433, 0.6424, 0.9769], ["Hf", 0.4473, 0.6841, 0.7315], ["O", 0.5827, 0.5588, 0.7015], ["N", 0.1887, 0.1742, 0.6074], ["O", 0.0347, 0.4886, 0.5041], ["Hf", 0.1039, 0.0897, 0.5526], ["Mg", 0.3428, 0.065, 0.6242], ["O", 0.715, 0.2404, 0.7234], ["O", 0.5134, 0.1161, 0.6074], ["O", 0.9799, 0.0881, 0.4995], ["Hf", 0.88, 0.1403, 0.7234], ["O", 0.2972, 0.82, 0.7419], ["Hf", 0.3964, 0.8609, 0.9096], ["N", 0.2867, 0.8835, 0.6307], ["Hf", 0.1351, 0.0814, 0.91], ["Hf", 0.5982, 0.8662, 0.8228], ["O", 0.0366, 0.4766, 0.6063], ["Hf", 0.4225, 0.1186, 0.847], ["Hf", 0.3782, 0.1779, 0.7288], ["O", 0.0732, 0.2586, 0.9434], ["O", 0.761, 0.0443, 0.6677], ["Mg", 0.9527, 0.5534, 0.5542], ["N", 0.783, 0.9961, 0.7598], ["O", 0.8661, 0.3523, 0.4679], ["O", 0.2996, 0.0856, 0.793], ["O", 0.9799, 0.8007, 0.9616], ["N", 0.0282, 0.0337, 0.6923], ["N", 0.7672, 0.9346, 0.8582], ["N", 0.8681, 0.8781, 0.4791], ["Hf", 0.1991, 0.9039, 0.6917], ["O", 0.3416, 0.4346, 0.5804], ["O", 0.7104, 0.9599, 0.5609], ["Hf", 0.6771, 0.0877, 0.8881], ["O", 0.4625, 0.7388, 0.5614], ["O", 0.4056, 0.5632, 0.7846], ["O", 0.5968, 0.0583, 0.8234], ["O", 0.9807, 0.2664, 0.5726], ["N", 0.1964, 0.2378, 0.5181], ["O", 0.221, 0.3903, 0.6521], ["Hf", 0.7188, 0.4298, 0.7149], ["Hf", 0.8912, 0.9009, 0.8049], ["N", 0.8608, 0.4943, 0.7535], ["N", 0.377, 0.6765, 0.8844], ["Mg", 0.9329, 0.3082, 0.846], ["O", 0.1733, 0.0484, 0.973], ["N", 0.5779, 0.7956, 0.7621], ["O", 0.7381, 0.0017, 0.9491], ["N", 0.9545, 0.2366, 0.7761], ["N", 0.8762, 0.719, 0.7867], ["O", 0.2289, 0.656, 0.594], ["O", 0.2975, 0.4435, 0.9547], ["O", 0.729, 0.7049, 0.5046], ["Mg", 0.0066, 0.6116, 0.8317], ["Hf", 0.1237, 0.7313, 0.9125], ["O", 0.3745, 0.8756, 0.4623], ["Hf", 0.2317, 0.8817, 0.8126], ["Hf", 0.5592, 0.628, 0.905], ["Hf", 0.6811, 0.6704, 0.6532], ["O", 0.5472, 0.2521, 0.8662], ["O", 0.1307, 0.5689, 0.8831], ["Mg", 0.8841, 0.2378, 0.5208], ["Mg", 0.3736, 0.8693, 0.5287], ["Hf", 0.6443, 0.5972, 0.5524], ["N", 0.6075, 0.4833, 0.8604], ["Hf", 0.8477, 0.8431, 0.5484], ["N", 0.3596, 0.8788, 0.9793], ["N", 0.2762, 0.0759, 0.689], ["O", 0.637, 0.4461, 0.7761]]}, "structure_after_r2scan": {"lattice_angstrom": [[10.88, 0.0, 0.0], [0.0, 10.88, 0.0], [0.0, 0.0, 29.916]], "sites_fractional": [["Si", 0.9549, 0.996, 0.4575], ["Si", 0.2568, 0.2749, 0.4671], ["Si", 0.9763, 0.4581, 0.4572], ["Si", 0.2661, 0.7645, 0.452], ["Si", 0.475, 0.9883, 0.4546], ["Si", 0.7517, 0.2618, 0.4477], ["Si", 0.4685, 0.484, 0.4571], ["Si", 0.7739, 0.769, 0.4558], ["Si", 0.1226, 0.3646, 0.411], ["Si", 0.3645, 0.1353, 0.414], ["Si", 0.1141, 0.884, 0.4151], ["Si", 0.3705, 0.6228, 0.4074], ["Si", 0.6133, 0.3833, 0.4098], ["Si", 0.8636, 0.1231, 0.4041], ["Si", 0.6233, 0.8737, 0.4119], ["Si", 0.8773, 0.6186, 0.4126], ["Si", 0.9998, 0.2464, 0.3632], ["Si", 0.2458, 0.0017, 0.3668], ["Si", 0.0007, 0.7496, 0.3665], ["Si", 0.244, 0.4947, 0.3643], ["Si", 0.4953, 0.2487, 0.3653], ["Si", 0.7422, 0.9937, 0.3624], ["Si", 0.5006, 0.7486, 0.3643], ["Si", 0.7485, 0.5022, 0.3649], ["Si", 0.125, 0.125, 0.3182], ["Si", 0.375, 0.375, 0.3182], ["Si", 0.125, 0.625, 0.3182], ["Si", 0.375, 0.875, 0.3182], ["Si", 0.625, 0.125, 0.3182], ["Si", 0.875, 0.375, 0.3182], ["Si", 0.625, 0.625, 0.3182], ["Si", 0.875, 0.875, 0.3182], ["Si", 0.0, 0.0, 0.2727], ["Si", 0.25, 0.25, 0.2727], ["Si", 0.0, 0.5, 0.2727], ["Si", 0.25, 0.75, 0.2727], ["Si", 0.5, 0.0, 0.2727], ["Si", 0.75, 0.25, 0.2727], ["Si", 0.5, 0.5, 0.2727], ["Si", 0.75, 0.75, 0.2727], ["Si", 0.125, 0.375, 0.2273], ["Si", 0.375, 0.125, 0.2273], ["Si", 0.125, 0.875, 0.2273], ["Si", 0.375, 0.625, 0.2273], ["Si", 0.625, 0.375, 0.2273], ["Si", 0.875, 0.125, 0.2273], ["Si", 0.625, 0.875, 0.2273], ["Si", 0.875, 0.625, 0.2273], ["Si", 0.0, 0.25, 0.1818], ["Si", 0.25, 0.0, 0.1818], ["Si", 0.0, 0.75, 0.1818], ["Si", 0.25, 0.5, 0.1818], ["Si", 0.5, 0.25, 0.1818], ["Si", 0.75, 0.0, 0.1818], ["Si", 0.5, 0.75, 0.1818], ["Si", 0.75, 0.5, 0.1818], ["Si", 0.125, 0.125, 0.1364], ["Si", 0.375, 0.375, 0.1364], ["Si", 0.125, 0.625, 0.1364], ["Si", 0.375, 0.875, 0.1364], ["Si", 0.625, 0.125, 0.1364], ["Si", 0.875, 0.375, 0.1364], ["Si", 0.625, 0.625, 0.1364], ["Si", 0.875, 0.875, 0.1364], ["Si", 0.9991, 0.0023, 0.0903], ["Si", 0.2524, 0.2521, 0.0874], ["Si", 0.9988, 0.5009, 0.09], ["Si", 0.2606, 0.7392, 0.092], ["Si", 0.4986, 0.0024, 0.0917], ["Si", 0.76, 0.2453, 0.0907], ["Si", 0.5028, 0.4967, 0.0886], ["Si", 0.7517, 0.7476, 0.0892], ["Si", 0.127, 0.3853, 0.0429], ["Si", 0.3869, 0.1289, 0.0419], ["Si", 0.1308, 0.8687, 0.0534], ["Si", 0.3847, 0.6248, 0.0407], ["Si", 0.6347, 0.3686, 0.0459], ["Si", 0.8874, 0.1315, 0.0397], ["Si", 0.6247, 0.8791, 0.0469], ["Si", 0.8734, 0.6208, 0.0416], ["Si", 0.9891, 0.2888, 0.9913], ["Si", 0.2631, 0.9786, 0.0074], ["Si", 0.0363, 0.7282, 0.0052], ["Si", 0.2377, 0.5213, 0.9927], ["Si", 0.5714, 0.1999, 0.0017], ["Si", 0.7174, 0.0352, 0.0046], ["Si", 0.4823, 0.7906, 0.9961], ["Si", 0.7582, 0.4784, 0.9946], ["O", 0.4798, 0.2428, 0.7849], ["Hf", 0.3952, 0.7525, 0.6257], ["Hf", 0.6195, 0.183, 0.6618], ["O", 0.2565, 0.7119, 0.502], ["Hf", 0.1767, 0.3481, 0.5788], ["Hf", 0.7444, 0.5726, 0.812], ["O", 0.2028, 0.9464, 0.5461], ["N", 0.9509, 0.2975, 0.6786], ["O", 0.0644, 0.5667, 0.7088], ["Hf", 0.6699, 0.3647, 0.905], ["Mg", 0.2223, 0.3512, 0.902], ["O", 0.7023, 0.1964, 0.494], ["O", 0.4129, 0.9113, 0.8363], ["O", 0.4919, 0.0233, 0.508], ["N", 0.5507, 0.7751, 0.9454], ["N", 0.5318, 0.7977, 0.6711], ["O", 0.8684, 0.4902, 0.8474], ["O", 0.5135, 0.5403, 0.5056], ["N", 0.6694, 0.5118, 0.9494], ["Hf", 0.8676, 0.8819, 0.9144], ["Hf", 0.1274, 0.2056, 0.6734], ["O", 0.1639, 0.7261, 0.8168], ["Hf", 0.4208, 0.4568, 0.6462], ["Hf", 0.1167, 0.8227, 0.5907], ["N", 0.2068, 0.9047, 0.8898], ["O", 0.7501, 0.22, 0.5826], ["N", 0.7906, 0.8004, 0.6855], ["O", 0.6477, 0.7146, 0.8534], ["Mg", 0.6346, 0.144, 0.771], ["N", 0.3372, 0.6108, 0.6715], ["Hf", 0.0207, 0.4125, 0.7479], ["N", 0.0659, 0.985, 0.8005], ["O", 0.6911, 0.3501, 0.6495], ["O", 0.1909, 0.2739, 0.7388], ["Hf", 0.2672, 0.5764, 0.8352], ["O", 0.7893, 0.485, 0.5651], ["Hf", 0.6499, 0.9092, 0.7133], ["O", 0.6068, 0.2282, 0.9485], ["O", 0.4574, 0.298, 0.6835], ["O", 0.2926, 0.172, 0.8933], ["Hf", 0.8652, 0.3559, 0.618], ["O", 0.3254, 0.4037, 0.8479], ["O", 0.5377, 0.0774, 0.715], ["Mg", 0.3448, 0.5993, 0.5426], ["Hf", 0.9151, 0.93, 0.6547], ["O", 0.8112, 0.5541, 0.668], ["O", 0.1064, 0.4869, 0.798], ["Hf", 0.1145, 0.1651, 0.7973], ["O", 0.5029, 0.022, 0.9021], ["O", 0.3623, 0.3849, 0.4717], ["N", 0.9672, 0.9573, 0.5885], ["O", 0.9834, 0.7289, 0.5566], ["O", 0.9684, 0.7628, 0.8761], ["O", 0.5487, 0.5649, 0.6087], ["N", 0.054, 0.7881, 0.6604], ["Hf", 0.4915, 0.4082, 0.8167], ["Hf", 0.1532, 0.5745, 0.6512], ["O", 0.8696, 0.3788, 0.9782], ["O", 0.0865, 0.2295, 0.8579], ["Hf", 0.9072, 0.6701, 0.7187], ["O", 0.732, 0.729, 0.5894], ["O", 0.9639, 0.0219, 0.9045], ["O", 0.7879, 0.2383, 0.8798], ["Hf", 0.6209, 0.114, 0.5518], ["N", 0.1437, 0.6415, 0.9775], ["Hf", 0.4383, 0.6934, 0.731], ["O", 0.5698, 0.5537, 0.6957], ["N", 0.189, 0.1789, 0.6077], ["O", 0.0385, 0.49, 0.5039], ["Hf", 0.1001, 0.0968, 0.5526], ["Mg", 0.3403, 0.0707, 0.6256], ["O", 0.711, 0.2478, 0.7255], ["O", 0.5129, 0.1232, 0.6087], ["O", 0.9739, 0.0924, 0.5], ["Hf", 0.8768, 0.1484, 0.7248], ["O", 0.2946, 0.82, 0.7398], ["Hf", 0.3942, 0.8658, 0.9103], ["N", 0.2767, 0.8916, 0.6315], ["Hf", 0.1303, 0.0908, 0.9126], ["Hf", 0.5947, 0.8711, 0.823], ["O", 0.037, 0.4785, 0.6055], ["Hf", 0.4205, 0.1272, 0.8489], ["Hf", 0.3699, 0.1862, 0.7317], ["O", 0.0627, 0.2559, 0.9456], ["O", 0.7571, 0.0555, 0.6674], ["Mg", 0.9568, 0.5582, 0.5538], ["N", 0.7796, 0.0036, 0.7602], ["O", 0.8654, 0.3511, 0.4696], ["O", 0.2966, 0.0946, 0.7947], ["O", 0.9841, 0.8024, 0.9609], ["N", 0.0237, 0.0435, 0.6926], ["N", 0.7641, 0.9341, 0.8589], ["N", 0.866, 0.8806, 0.4782], ["Hf", 0.1922, 0.9112, 0.6931], ["O", 0.3421, 0.4431, 0.5814], ["O", 0.7061, 0.9679, 0.5601], ["Hf", 0.6762, 0.0877, 0.8904], ["O", 0.4516, 0.7485, 0.5618], ["O", 0.4006, 0.5703, 0.7836], ["O", 0.5954, 0.0643, 0.8259], ["O", 0.9846, 0.2678, 0.5721], ["N", 0.201, 0.2392, 0.518], ["O", 0.2221, 0.3947, 0.6526], ["Hf", 0.713, 0.4355, 0.7136], ["Hf", 0.8882, 0.9089, 0.8054], ["N", 0.8543, 0.5054, 0.7519], ["N", 0.369, 0.6806, 0.885], ["Mg", 0.9255, 0.3144, 0.8466], ["O", 0.1701, 0.0482, 0.9742], ["N", 0.5745, 0.7995, 0.7621], ["O", 0.7418, 0.9984, 0.9504], ["N", 0.9519, 0.2462, 0.777], ["N", 0.875, 0.7291, 0.7847], ["O", 0.2212, 0.6646, 0.594], ["O", 0.2903, 0.4388, 0.9533], ["O", 0.7282, 0.7061, 0.5034], ["Mg", 0.0034, 0.6199, 0.8312], ["Hf", 0.1266, 0.7284, 0.9116], ["O", 0.3722, 0.8758, 0.4612], ["Hf", 0.2247, 0.8928, 0.8183], ["Hf", 0.5526, 0.6293, 0.9042], ["Hf", 0.6737, 0.6767, 0.6516], ["O", 0.5377, 0.2623, 0.8683], ["O", 0.1292, 0.5639, 0.8829], ["Mg", 0.8637, 0.2339, 0.5267], ["Mg", 0.3636, 0.8745, 0.528], ["Hf", 0.648, 0.596, 0.5513], ["N", 0.6086, 0.4873, 0.8594], ["Hf", 0.8412, 0.8481, 0.5485], ["N", 0.3568, 0.8782, 0.9806], ["N", 0.2742, 0.0823, 0.6904], ["O", 0.6298, 0.4609, 0.774]]}, "definitions": "The barrier for holes is the channel's valence edge less the insulator's, and that for electrons is the insulator's conduction edge less the channel's. By our own rule, the glass's valence edge passes over one filled level for every 20 anions, which in oxides usually puts it 0.2 to 0.7 eV under the highest, and with nitrogen can put it further. Its conduction edge passes over up to as many empty levels that are spread over fewer than ten atoms.", "run_times": ["r²SCAN and HSE06 on the channel's crystal in our DFT code (8 atoms): 26 s on 16 vCPUs (Intel Xeon).", "melt, quench and vibrations of the glass with PET-MAD, 6 runs (103 atoms): 2,665 to 5,043 s each on 4 vCPUs (AMD EPYC).", "r²SCAN relaxation of the glass in our DFT code, 6 runs (103 atoms): 160 to 564 s each on 16 vCPUs (AMD EPYC, Intel Xeon).", "levels of the glass in our DFT code, once with HSE06 and twice with dielectric-dependent PBE0, 6 runs (103 atoms): 505 to 885 s each on 16 vCPUs (AMD EPYC, Intel Xeon).", "melt and quench of the insulator on the channel with PET-MAD, 10 runs (220 atoms): 639 to 3,434 s each on 16 vCPUs (AMD EPYC, Intel Xeon).", "r²SCAN relaxation of the stack in our DFT code, 10 runs (220 atoms): 149 to 372 s each on 16 vCPUs (AMD EPYC, Intel Xeon)."]}